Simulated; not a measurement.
{"material": "amorphous SiO₂/largely crystalline HfO₂ with an oxide layer of 75% Sc and 25% Mg", "family": "dipole layers between amorphous silica and largely crystalline hafnia", "design": {"dopant": "Mg", "codopant": "Sc", "share": 75}, "added_cations_1e14_per_cm2": {"Mg": 1.81, "Sc": 5.44}, "method": "Learned potentials made this structure. NEP89 quenched the two films, and PET-MAD relaxed them, and then, with every mass set to 25 u, melted the middle of the stack at 5000 K, held it at 3200 K for 4.5 ps, cooled it to 1400 K in 9 ps and then to 100 K, and relaxed it. r²SCAN at 500 eV (PAW, Γ point, dipole correction) then relaxed it for up to 12 steps, towards 0.12 eV/Å. Atoms tagged 0 stayed where the potentials put them, and those tagged 2 moved as one body. The undoped stacks' and crystalline oxides' values were calculated beforehand in the DFT code, with the same PAW files. A threshold shift is the vacuum step of a blank, which is the same stack with a layer of HfO₂, less this stack's.", "check_against_measurements": "This method missed its check: for six elements, differences between mean shifts were 0.32 V off, where 0.25 was allowed and predicting no change gives 0.44. That supports a large change's direction, and not its size. The other quantities are unchecked. Measured with Sc alone, in other stacks: −0.05 V for a whole film of its oxide, with fixed charge taken out (Adachi et al., ECS Transactions 11(4), 157, 2007).", "limits": "There is no silicon channel, gate metal or fixed charge, and the layer was put at the interface by hand. The potentials have no explicit long-range electrostatics. PET-MAD's energies favour large dipoles more than r²SCAN's do, so it probably exaggerates differences between layers. The slab's free faces can set its gap. The melt's height is fixed by an assumed volume for each oxide, which the added thickness mostly repeats.", "note": "This is one small glass. Its step scatters from glass to glass by 0.6 to 1.2 V, depending on the layer, so only the mean of many is a prediction. A state's shares are as the DFT code divides it among the atoms, and another division would give other shares.", "zero_of_the_shifts": "The blank only adds HfO₂ to HfO₂, which should shift nothing, yet its vacuum step lies 0.26 ± 0.05 V from that of the stack with no layer, for an unknown cause. So the zero of these shifts is unsure by about that much, and those from the blank were mostly more negative than the measured ones. This layer's mean shift is negative from the blank and positive from the stack with no layer, so the calculation doesn't show which way it moves a threshold.", "threshold_shift_of_all_cells_V": {"mean": -0.183, "standard_error": 0.07, "cells": 128, "mean_from_the_stack_with_no_layer": 0.082}, "r2SCAN": {"vacuum_step_hafnia_less_silica_eV": -1.974, "slab_gap_eV": 3.61, "highest_filled_state_shares": {"Si": 0.04, "O": 0.94, "Hf": 0.0, "Sc": 0.0, "Mg": 0.02}, "lowest_empty_state_shares": {"Si": 0.0, "O": 0.4, "Hf": 0.6, "Sc": 0.0, "Mg": 0.0}, "threshold_shift_V": 0.501, "largest_force_left_eV_per_angstrom": 0.073, "dopants": {"Mg": {"effective_coordination_number": 3.95, "oxygen_bond_angstrom": 1.995, "share_of_its_oxygens_on_Si": 0.44, "share_of_its_oxygens_on_Hf": 0.44}, "Sc": {"effective_coordination_number": 4.4, "oxygen_bond_angstrom": 2.046, "share_of_its_oxygens_on_Si": 0.43, "share_of_its_oxygens_on_Hf": 0.57}}, "Si_O_Si_bridges": 42, "oxygens_on_one_Si": 12, "O_O_bonds": 0}, "structure_from_the_learned_potentials": {"cell_angstrom": [10.5, 10.5, 29.0], "elements": "Si Si O O O O O Si O O Si O O O Si O O O Si O O Si Si O O O O Si O O O O Si O Si O Si O Si O O O O O Si O Si Si Si O O Si Si O O O O O O Si O O O O O Si O Si Si O Si O O O O Hf O Hf Hf Hf O O O O O O Hf Hf Hf O O O Hf Hf Hf O O O O O Hf O O O O Hf Hf O O Hf O Hf O O O Hf Hf O O O Hf Hf O O Hf O Hf Hf O Hf O Hf O O O O O O O O O O O O Sc O Sc O Mg Sc O O Sc O O Sc O O O Sc O Mg O", "tags": "0001110101000000110010010001101100011110110111111000000001011011000101102221221221121121121221121121222211112222121212121211112221221111111122221111111111111111111", "positions_angstrom": [[7.484, 8.54, 6.445], [7.099, 0.85, 6.434], [1.597, 6.34, 6.103], [4.009, 6.394, 16.601], [5.137, 4.334, 12.277], [5.77, 0.76, 12.27], [4.735, 9.194, 9.112], [0.332, 7.314, 11.991], [6.748, 2.186, 5.567], [10.319, 8.735, 11.412], [2.865, 2.581, 6.57], [6.34, 3.605, 7.678], [8.898, 7.745, 6.492], [1.711, 3.65, 6.133], [1.023, 4.974, 6.744], [5.766, 0.5, 7.333], [3.738, 6.467, 11.744], [7.493, 5.32, 12.414], [5.43, 6.338, 6.208], [4.28, 2.982, 5.93], [6.868, 2.847, 10.961], [6.027, 9.98, 8.584], [9.657, 0.68, 8.264], [8.892, 0.437, 11.973], [5.428, 6.012, 7.824], [2.886, 7.628, 8.06], [1.308, 4.886, 8.346], [3.662, 4.823, 11.811], [1.021, 6.468, 10.752], [9.919, 5.189, 6.552], [6.583, 0.452, 9.762], [10.276, 2.617, 11.817], [6.574, 5.019, 8.46], [10.076, 2.051, 9.058], [5.82, 3.424, 6.137], [1.746, 2.514, 10.341], [5.994, 1.477, 10.899], [0.76, 9.618, 15.053], [3.056, 7.904, 11.932], [6.456, 7.503, 5.779], [4.327, 1.76, 10.409], [10.131, 4.454, 10.062], [7.07, 8.876, 7.993], [1.678, 7.73, 12.842], [6.535, 4.375, 11.484], [6.432, 5.113, 10.039], [9.335, 1.725, 12.846], [10.001, 8.637, 15.447], [9.019, 9.629, 11.009], [3.097, 2.569, 8.169], [2.08, 8.963, 5.973], [1.762, 10.338, 6.804], [2.645, 7.499, 6.455], [8.332, 1.097, 7.453], [2.472, 10.2, 8.248], [7.482, 9.965, 5.633], [10.321, 6.966, 8.503], [2.71, 8.689, 10.519], [4.007, 6.961, 5.766], [0.45, 5.732, 9.445], [0.111, 7.196, 15.872], [2.395, 1.121, 6.049], [9.321, 10.094, 9.453], [3.56, 4.317, 10.232], [0.201, 0.15, 7.133], [9.241, 6.435, 7.382], [7.943, 5.784, 8.073], [0.173, 2.917, 10.279], [3.154, 8.936, 8.981], [7.781, 8.634, 11.398], [3.219, 2.81, 9.755], [5.884, 4.93, 5.481], [5.666, 4.179, 21.503], [5.668, 7.679, 21.496], [8.193, 0.686, 21.697], [0.339, 7.884, 19.377], [8.19, 7.684, 21.694], [4.409, 0.679, 23.08], [5.607, 0.525, 19.315], [9.659, 4.182, 23.092], [2.939, 7.676, 21.687], [8.881, 8.479, 14.275], [8.242, 2.759, 13.393], [0.419, 0.692, 21.499], [2.619, 0.935, 13.374], [1.272, 5.868, 19.795], [4.411, 4.177, 23.086], [8.052, 2.536, 18.079], [2.907, 9.537, 17.863], [5.699, 2.431, 23.46], [9.201, 7.209, 18.433], [0.415, 4.179, 21.509], [9.659, 7.682, 23.081], [2.89, 5.87, 18.097], [0.284, 3.939, 19.328], [3.26, 2.425, 23.515], [1.678, 9.542, 19.866], [8.761, 2.033, 16.399], [0.451, 9.434, 23.443], [6.867, 9.33, 19.86], [1.828, 9.43, 21.976], [0.417, 7.678, 21.498], [2.943, 0.682, 21.69], [3.26, 9.427, 23.501], [6.718, 4.172, 17.786], [0.308, 0.766, 19.393], [5.473, 4.299, 19.37], [9.321, 2.306, 19.713], [8.51, 5.937, 23.514], [9.663, 0.683, 23.083], [5.67, 0.689, 21.501], [1.824, 2.429, 21.989], [1.914, 7.731, 18.043], [5.699, 9.43, 23.448], [1.458, 4.525, 17.554], [7.075, 5.932, 21.985], [2.438, 2.4, 17.62], [8.191, 4.182, 21.706], [0.363, 2.327, 17.875], [3.261, 5.932, 23.511], [5.728, 7.647, 19.416], [7.078, 9.434, 21.984], [1.707, 2.447, 19.871], [6.892, 5.908, 19.756], [7.893, 5.916, 17.581], [6.352, 2.461, 19.778], [4.408, 7.677, 23.075], [1.823, 5.926, 21.988], [8.512, 9.433, 23.512], [7.758, 7.468, 13.018], [0.45, 5.934, 23.46], [7.075, 2.433, 21.991], [7.098, 0.662, 18.056], [1.434, 0.327, 17.617], [3.927, 1.004, 18.226], [9.349, 9.637, 16.577], [3.812, 3.874, 18.342], [4.461, 9.165, 19.08], [9.686, 9.632, 19.353], [4.327, 6.139, 19.504], [8.512, 2.432, 23.519], [5.699, 5.931, 23.452], [0.451, 2.429, 23.462], [2.94, 4.178, 21.703], [2.548, 9.732, 14.309], [3.818, 9.006, 12.825], [8.888, 4.546, 13.794], [9.271, 4.514, 18.149], [8.177, 9.354, 18.125], [1.631, 2.714, 13.798], [2.577, 4.152, 12.761], [10.394, 1.437, 14.044], [5.178, 7.74, 15.812], [9.688, 6.472, 12.745], [6.564, 7.61, 17.5], [10.406, 1.005, 16.038], [3.719, 9.259, 16.021], [0.227, 4.243, 14.526], [2.087, 2.249, 15.734], [0.033, 5.267, 16.14], [8.472, 5.454, 15.718], [3.948, 0.393, 12.124], [6.191, 7.452, 14.209]]}, "structure_after_r2SCAN": {"cell_angstrom": [10.5, 10.5, 29.0], "elements": "Si Si O O O O O Si O O Si O O O Si O O O Si O O Si Si O O O O Si O O O O Si O Si O Si O Si O O O O O Si O Si Si Si O O Si Si O O O O O O Si O O O O O Si O Si Si O Si O O O O Hf O Hf Hf Hf O O O O O O Hf Hf Hf O O O Hf Hf Hf O O O O O Hf O O O O Hf Hf O O Hf O Hf O O O Hf Hf O O O Hf Hf O O Hf O Hf Hf O Hf O Hf O O O O O O O O O O O O Sc O Sc O Mg Sc O O Sc O O Sc O O O Sc O Mg O", "tags": "0001110101000000110010010001101100011110110111111000000001011011000101102221221221121121121221121121222211112222121212121211112221221111111122221111111111111111111", "positions_angstrom": [[7.484, 8.54, 6.445], [7.099, 0.85, 6.434], [1.597, 6.34, 6.103], [3.965, 6.259, 16.357], [5.139, 4.293, 12.276], [5.761, 0.732, 12.247], [4.735, 9.194, 9.112], [0.359, 7.298, 11.941], [6.748, 2.186, 5.567], [10.332, 8.714, 11.373], [2.865, 2.581, 6.57], [6.34, 3.605, 7.678], [8.898, 7.745, 6.492], [1.711, 3.65, 6.133], [1.023, 4.974, 6.744], [5.766, 0.5, 7.333], [3.743, 6.414, 11.695], [7.52, 5.253, 12.316], [5.43, 6.338, 6.208], [4.28, 2.982, 5.93], [6.846, 2.823, 10.896], [6.027, 9.98, 8.584], [9.657, 0.68, 8.264], [8.843, 0.386, 11.853], [5.428, 6.012, 7.824], [2.886, 7.628, 8.06], [1.308, 4.886, 8.346], [3.672, 4.774, 11.771], [1.082, 6.471, 10.712], [9.919, 5.189, 6.552], [6.602, 0.431, 9.756], [10.216, 2.617, 11.779], [6.574, 5.019, 8.46], [10.076, 2.051, 9.058], [5.82, 3.424, 6.137], [1.742, 2.517, 10.352], [5.986, 1.448, 10.88], [0.716, 9.529, 14.885], [3.092, 7.854, 11.896], [6.456, 7.503, 5.779], [4.322, 1.709, 10.377], [10.136, 4.468, 10.061], [7.07, 8.876, 7.993], [1.702, 7.731, 12.801], [6.511, 4.33, 11.439], [6.386, 5.111, 10.028], [9.274, 1.649, 12.75], [9.974, 8.535, 15.276], [9.017, 9.566, 10.927], [3.097, 2.569, 8.169], [2.08, 8.963, 5.973], [1.762, 10.338, 6.804], [2.645, 7.499, 6.455], [8.332, 1.097, 7.453], [2.472, 10.2, 8.248], [7.482, 9.965, 5.633], [10.321, 6.966, 8.503], [2.73, 8.703, 10.526], [4.007, 6.961, 5.766], [0.458, 5.736, 9.433], [0.093, 7.102, 15.689], [2.395, 1.121, 6.049], [9.343, 10.048, 9.394], [3.6, 4.276, 10.198], [0.201, 0.15, 7.133], [9.241, 6.435, 7.382], [7.943, 5.784, 8.073], [0.174, 2.929, 10.259], [3.154, 8.936, 8.981], [7.788, 8.547, 11.249], [3.219, 2.775, 9.748], [5.884, 4.93, 5.481], [5.603, 4.019, 21.233], [5.606, 7.52, 21.226], [8.131, 0.526, 21.427], [0.294, 7.718, 19.112], [8.128, 7.524, 21.424], [4.347, 0.52, 22.81], [5.56, 0.369, 19.058], [9.596, 4.022, 22.822], [2.877, 7.516, 21.417], [8.857, 8.412, 14.107], [8.174, 2.658, 13.309], [0.356, 0.532, 21.229], [2.534, 0.817, 13.104], [1.218, 5.713, 19.54], [4.348, 4.018, 22.816], [7.968, 2.396, 17.814], [2.86, 9.391, 17.649], [5.637, 2.272, 23.19], [9.155, 7.037, 18.192], [0.352, 4.02, 21.239], [9.597, 7.523, 22.811], [2.86, 5.721, 17.843], [0.225, 3.783, 19.053], [3.197, 2.266, 23.245], [1.629, 9.383, 19.609], [8.693, 1.877, 16.169], [0.388, 9.274, 23.173], [6.824, 9.167, 19.598], [1.765, 9.27, 21.706], [0.355, 7.518, 21.228], [2.881, 0.523, 21.42], [3.198, 9.268, 23.231], [6.65, 4.039, 17.513], [0.244, 0.606, 19.135], [5.426, 4.148, 19.105], [9.264, 2.139, 19.424], [8.447, 5.778, 23.244], [9.6, 0.524, 22.814], [5.608, 0.53, 21.231], [1.761, 2.27, 21.719], [1.884, 7.574, 17.804], [5.636, 9.271, 23.178], [1.421, 4.372, 17.32], [7.013, 5.772, 21.715], [2.414, 2.247, 17.386], [8.128, 4.023, 21.436], [0.326, 2.188, 17.603], [3.198, 5.773, 23.242], [5.68, 7.492, 19.148], [7.015, 9.274, 21.714], [1.645, 2.286, 19.612], [6.848, 5.756, 19.494], [7.83, 5.772, 17.325], [6.309, 2.31, 19.518], [4.346, 7.517, 22.805], [1.76, 5.767, 21.718], [8.45, 9.273, 23.242], [7.772, 7.371, 12.861], [0.387, 5.774, 23.19], [7.013, 2.274, 21.721], [7.037, 0.507, 17.804], [1.397, 0.187, 17.401], [3.885, 0.848, 17.997], [9.32, 9.516, 16.412], [3.771, 3.72, 18.095], [4.418, 9.01, 18.849], [9.638, 9.465, 19.131], [4.286, 5.985, 19.246], [8.449, 2.272, 23.249], [5.636, 5.771, 23.182], [0.389, 2.27, 23.193], [2.877, 4.019, 21.433], [2.493, 9.671, 14.146], [3.899, 8.905, 12.805], [8.917, 4.429, 13.615], [9.216, 4.358, 17.882], [8.119, 9.205, 17.906], [1.606, 2.594, 13.601], [2.56, 4.111, 12.683], [10.37, 1.322, 13.888], [5.11, 7.632, 15.551], [9.726, 6.409, 12.645], [6.502, 7.454, 17.234], [10.362, 0.878, 15.849], [3.659, 9.126, 15.828], [0.221, 4.097, 14.393], [2.11, 2.071, 15.504], [0.004, 5.166, 15.964], [8.458, 5.35, 15.48], [3.967, 0.261, 11.993], [6.192, 7.317, 14.012]]}, "run_times": ["melt and quench of 2 cells with the learned potential PET-MAD, 64 runs (163 atoms): 2,967 to 6,470 s each on 4 vCPUs (AMD EPYC, Intel Xeon).", "r²SCAN relaxation, 128 runs (163 atoms): 99 to 826 s each on 16 vCPUs (AMD EPYC, Intel Xeon).", "HSE06 single point, 4 runs (163 atoms): 669 to 952 s each on 16 vCPUs (Intel Xeon)."]}